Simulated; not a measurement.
{"material": "amorphous SiO₂/largely crystalline HfO₂ with an oxide layer of 75% Mg and 25% Pr", "family": "dipole layers between amorphous silica and largely crystalline hafnia", "design": {"dopant": "Mg", "codopant": "Pr", "share": 25}, "added_cations_1e14_per_cm2": {"Mg": 5.44, "Pr": 1.81}, "method": "Learned potentials made this structure. NEP89 quenched the two films, and PET-MAD relaxed them, and then, with every mass set to 25 u, melted the middle of the stack at 5000 K, held it at 3200 K for 4.5 ps, cooled it to 1400 K in 9 ps and then to 100 K, and relaxed it. r²SCAN in our DFT code at 500 eV (PAW, Γ point, dipole correction) then relaxed it for up to 12 steps, towards 0.12 eV/Å. Atoms tagged 0 stayed where the potentials put them, and those tagged 2 moved as one body. The undoped stacks' and crystalline oxides' values were calculated beforehand in our DFT code, with the same PAW files. A threshold shift is the vacuum step of a blank, which is the same stack with a layer of HfO₂, less this stack's. The learned potential is poor for open 4f shells, so it melted La in place of Pr, and only the DFT relaxation tells the two apart. There Pr is trivalent, with its 4f electrons held in the core, so their levels are left out of the gap.", "check_against_measurements": "This method missed its check: for six elements, differences between mean shifts were 0.32 V off, where 0.25 was allowed and predicting no change gives 0.44. That supports a large change's direction, and not its size. The other quantities are unchecked. No measured shift was compared for Pr.", "limits": "There is no silicon channel, gate metal or fixed charge, and the layer was put at the interface by hand. The potentials have no explicit long-range electrostatics. PET-MAD's energies favour large dipoles more than r²SCAN's do, so it probably exaggerates differences between layers. The slab's free faces can set its gap. The melt's height is fixed by an assumed volume for each oxide, which the added thickness mostly repeats.", "note": "This is one small glass. Its step scatters from glass to glass by 0.6 to 1.2 V, depending on the layer, so only the mean of many is a prediction. A state's shares are as our DFT code divides it among the atoms, and another division would give other shares.", "caution": "Some of these results are doubtful; see the notes after them.", "zero_of_the_shifts": "The blank only adds HfO₂ to HfO₂, which should shift nothing, yet its vacuum step lies 0.26 ± 0.05 V from that of the stack with no layer, for an unknown cause. So the zero of these shifts is unsure by about that much, and those from the blank were mostly more negative than the measured ones.", "threshold_shift_of_all_cells_V": {"mean": -0.412, "standard_error": 0.072, "cells": 128, "mean_from_the_stack_with_no_layer": -0.147}, "r2SCAN": {"vacuum_step_hafnia_less_silica_eV": -1.243, "slab_gap_eV": 4.203, "highest_filled_state_shares": {"O": 0.95, "Si": 0.03, "Hf": 0.0, "Mg": 0.01, "Pr": 0.01}, "lowest_empty_state_shares": {"O": 0.39, "Si": 0.0, "Hf": 0.61, "Mg": 0.0, "Pr": 0.0}, "threshold_shift_V": -0.437, "largest_force_left_eV_per_angstrom": 0.05, "dopants": {"Mg": {"effective_coordination_number": 4.1, "oxygen_bond_angstrom": 2.002, "share_of_its_oxygens_on_Si": 0.75, "share_of_its_oxygens_on_Hf": 0.3}, "Pr": {"effective_coordination_number": 5.9, "oxygen_bond_angstrom": 2.46, "share_of_its_oxygens_on_Si": 0.69, "share_of_its_oxygens_on_Hf": 0.46}}, "Si_O_Si_bridges": 39, "oxygens_on_one_Si": 18, "O_O_bonds": 0}, "structure_from_the_learned_potentials": {"cell_angstrom": [10.5, 10.5, 29.0], "elements": "O O Si O O Si O Si Si O O O Si O O O O O O O O O O Si O O O O O Si Si O Si Si O O O O Si O O O O Si Si O Si Si Si O O Si Si O Si O O O Si O O O Si O Si O O Si O O O Si O O Hf O O O Hf O Hf O O O O O O Hf O O Hf O O O O O Hf O Hf O Hf O Hf O Hf Hf O Hf Hf Hf O Hf O O Hf O O Hf O Hf O Hf O O O O O O O O Hf Hf O Hf O O O O Hf O Hf O O O O Mg Pr O Mg Mg Mg O O O Mg O O O Pr O Mg", "tags": "10111001000001111011110001100110010111100010001010000010110100100001101012122121121112211211112112221122221222212121212211221221111211122221121211111111111111111", "positions_angstrom": [[6.58, 7.167, 11.471], [4.267, 9.809, 9.075], [2.366, 1.487, 12.115], [9.298, 2.713, 14.149], [2.595, 1.036, 10.537], [1.011, 0.326, 7.028], [6.202, 9.382, 7.155], [8.363, 9.888, 12.895], [4.406, 6.244, 7.496], [1.91, 1.123, 5.926], [3.037, 5.492, 7.887], [6.726, 3.792, 5.467], [10.164, 8.204, 6.915], [1.109, 6.532, 10.306], [9.098, 3.154, 11.619], [2.39, 10.494, 12.92], [6.863, 1.873, 11.793], [7.624, 4.59, 7.885], [2.586, 8.977, 10.732], [8.168, 9.294, 11.427], [0.905, 2.122, 12.429], [3.467, 2.509, 12.661], [8.337, 10.475, 8.145], [10.288, 6.881, 9.456], [7.386, 8.302, 9.194], [1.897, 4.073, 9.652], [8.741, 4.815, 16.385], [5.408, 3.419, 7.749], [9.9, 5.67, 8.451], [2.38, 8.944, 12.349], [9.037, 7.444, 14.814], [10.489, 1.35, 7.733], [3.357, 1.663, 6.453], [2.051, 5.228, 10.809], [8.288, 2.269, 6.813], [3.401, 3.169, 15.21], [3.546, 5.662, 11.093], [5.878, 5.937, 17.622], [7.735, 7.91, 10.72], [9.252, 4.658, 5.963], [2.946, 2.609, 7.734], [0.332, 9.541, 6.302], [3.712, 8.152, 13.058], [2.288, 4.052, 8.062], [7.985, 3.82, 6.495], [8.599, 2.178, 9.449], [7.76, 2.712, 10.771], [4.647, 9.438, 7.534], [2.785, 10.202, 9.637], [0.233, 6.815, 6.28], [1.908, 10.267, 8.252], [6.268, 4.406, 8.738], [8.918, 1.454, 8.052], [4.84, 5.424, 6.131], [1.914, 2.893, 15.903], [10.433, 8.205, 8.529], [1.315, 4.955, 12.236], [6.713, 3.884, 10.191], [7.622, 9.087, 7.808], [9.192, 7.041, 10.68], [4.16, 0.255, 6.681], [5.475, 5.844, 8.705], [9.79, 2.186, 12.748], [4.175, 7.852, 7.287], [10.364, 5.351, 6.918], [8.543, 8.26, 6.756], [1.026, 4.237, 7.061], [3.526, 7.542, 14.663], [9.483, 6.174, 13.917], [4.233, 2.712, 5.537], [9.467, 0.559, 12.767], [5.255, 3.833, 6.152], [5.964, 9.219, 17.574], [6.728, 0.78, 23.473], [6.762, 9.695, 19.367], [6.731, 4.28, 23.483], [1.476, 0.778, 23.473], [10.14, 7.678, 16.007], [2.772, 9.521, 23.104], [8.646, 9.182, 18.839], [6.836, 5.801, 19.44], [9.498, 2.528, 21.714], [1.3, 1.45, 15.643], [5.859, 0.899, 15.639], [5.282, 2.866, 17.76], [9.169, 7.78, 23.525], [6.776, 6.027, 21.521], [4.398, 4.216, 16.721], [8.633, 6.382, 18.722], [6.773, 9.53, 21.516], [1.96, 5.91, 19.372], [7.744, 1.059, 18.808], [2.857, 4.233, 19.694], [5.826, 7.713, 19.693], [6.777, 2.537, 21.519], [0.345, 4.405, 19.844], [1.696, 2.622, 19.31], [1.524, 6.024, 21.521], [2.775, 2.524, 23.107], [6.728, 7.781, 23.474], [9.934, 7.794, 18.115], [2.367, 3.222, 17.431], [8.024, 9.527, 23.099], [4.244, 9.523, 21.714], [0.11, 0.778, 21.999], [8.025, 2.526, 23.103], [5.529, 0.717, 19.925], [8.025, 6.027, 23.106], [2.773, 6.022, 23.108], [0.11, 7.777, 22.0], [3.918, 7.774, 23.531], [1.824, 9.688, 19.427], [3.923, 4.272, 23.533], [2.256, 8.191, 15.443], [5.359, 7.774, 22.003], [0.534, 7.768, 19.815], [4.247, 6.025, 21.72], [6.908, 9.827, 15.752], [1.476, 7.774, 23.476], [0.113, 4.278, 22.004], [0.227, 0.675, 19.872], [9.554, 0.614, 18.119], [9.169, 0.775, 23.524], [9.496, 9.528, 21.708], [3.282, 5.949, 17.438], [3.917, 0.769, 23.526], [1.527, 2.534, 21.52], [2.728, 0.888, 19.216], [0.593, 9.617, 17.759], [4.794, 7.858, 15.638], [4.627, 7.582, 17.715], [5.364, 4.277, 22.007], [7.876, 3.957, 19.077], [6.358, 2.525, 19.323], [0.624, 5.983, 17.798], [4.249, 2.527, 21.72], [1.523, 9.525, 21.517], [9.172, 4.275, 23.527], [5.358, 0.775, 22.001], [8.748, 10.429, 16.318], [9.561, 4.445, 18.137], [1.48, 4.277, 23.482], [7.564, 7.514, 15.46], [9.497, 6.027, 21.717], [1.067, 8.215, 12.827], [2.627, 4.269, 13.584], [0.645, 9.889, 15.042], [7.02, 10.168, 13.715], [9.727, 4.397, 14.795], [1.68, 6.177, 16.058], [7.021, 5.664, 15.969], [3.169, 5.97, 14.538], [3.064, 8.066, 18.956], [5.777, 4.335, 15.288], [0.113, 6.57, 12.332], [9.176, 8.786, 13.855], [10.326, 2.52, 18.017], [5.563, 4.34, 19.975], [5.733, 2.226, 13.866], [1.118, 4.232, 15.315], [4.739, 6.985, 11.586]]}, "structure_after_r2SCAN": {"cell_angstrom": [10.5, 10.5, 29.0], "elements": "O O Si O O Si O Si Si O O O Si O O O O O O O O O O Si O O O O O Si Si O Si Si O O O O Si O O O O Si Si O Si Si Si O O Si Si O Si O O O Si O O O Si O Si O O Si O O O Si O O Hf O O O Hf O Hf O O O O O O Hf O O Hf O O O O O Hf O Hf O Hf O Hf O Hf Hf O Hf Hf Hf O Hf O O Hf O O Hf O Hf O Hf O O O O O O O O Hf Hf O Hf O O O O Hf O Hf O O O O Mg Pr O Mg Mg Mg O O O Mg O O O Pr O Mg", "tags": "10111001000001111011110001100110010111100010001010000010110100100001101012122121121112211211112112221122221222212121212211221221111211122221121211111111111111111", "positions_angstrom": [[6.619, 7.213, 11.506], [4.267, 9.809, 9.075], [2.408, 1.553, 12.025], [9.435, 2.781, 14.081], [2.657, 1.087, 10.466], [1.011, 0.326, 7.028], [6.202, 9.382, 7.155], [8.391, 10.002, 12.77], [4.406, 6.244, 7.496], [1.91, 1.123, 5.926], [3.037, 5.492, 7.887], [6.726, 3.792, 5.467], [10.164, 8.204, 6.915], [1.137, 6.558, 10.273], [9.124, 3.261, 11.568], [2.414, 10.574, 12.854], [6.918, 1.916, 11.782], [7.624, 4.59, 7.885], [2.528, 9.018, 10.68], [8.211, 9.369, 11.319], [0.952, 2.198, 12.268], [3.52, 2.578, 12.539], [8.337, 10.475, 8.145], [10.288, 6.881, 9.456], [7.386, 8.302, 9.194], [1.912, 4.083, 9.654], [8.8, 4.924, 16.203], [5.408, 3.419, 7.749], [9.9, 5.67, 8.451], [2.393, 9.022, 12.293], [9.042, 7.563, 14.665], [10.489, 1.35, 7.733], [3.357, 1.663, 6.453], [2.064, 5.253, 10.79], [8.288, 2.269, 6.813], [3.481, 3.26, 15.036], [3.563, 5.667, 11.118], [5.936, 6.05, 17.412], [7.758, 7.946, 10.715], [9.252, 4.658, 5.963], [2.946, 2.609, 7.734], [0.332, 9.541, 6.302], [3.74, 8.243, 12.957], [2.288, 4.052, 8.062], [7.985, 3.82, 6.495], [8.599, 2.178, 9.449], [7.787, 2.762, 10.758], [4.647, 9.438, 7.534], [2.792, 10.228, 9.61], [0.233, 6.815, 6.28], [1.908, 10.267, 8.252], [6.268, 4.406, 8.738], [8.918, 1.454, 8.052], [4.84, 5.424, 6.131], [1.993, 2.981, 15.737], [10.433, 8.205, 8.529], [1.317, 5.01, 12.213], [6.724, 3.917, 10.19], [7.622, 9.087, 7.808], [9.206, 7.061, 10.676], [4.16, 0.255, 6.681], [5.475, 5.844, 8.705], [9.857, 2.273, 12.656], [4.175, 7.852, 7.287], [10.364, 5.351, 6.918], [8.543, 8.26, 6.756], [1.026, 4.237, 7.061], [3.584, 7.656, 14.562], [9.497, 6.283, 13.793], [4.233, 2.712, 5.537], [9.511, 0.656, 12.64], [5.255, 3.833, 6.152], [6.06, 9.328, 17.413], [6.812, 0.922, 23.262], [6.858, 9.852, 19.174], [6.815, 4.422, 23.272], [1.56, 0.92, 23.262], [10.128, 7.83, 15.856], [2.856, 9.663, 22.893], [8.738, 9.34, 18.663], [6.9, 5.927, 19.23], [9.582, 2.67, 21.503], [1.371, 1.547, 15.491], [5.856, 0.961, 15.526], [5.384, 3.018, 17.544], [9.253, 7.922, 23.314], [6.86, 6.169, 21.31], [4.452, 4.357, 16.553], [8.696, 6.522, 18.534], [6.857, 9.672, 21.305], [2.033, 6.042, 19.181], [7.819, 1.202, 18.592], [2.914, 4.365, 19.515], [5.888, 7.837, 19.5], [6.861, 2.679, 21.308], [0.414, 4.545, 19.644], [1.762, 2.753, 19.113], [1.608, 6.166, 21.31], [2.859, 2.666, 22.896], [6.812, 7.923, 23.263], [9.992, 7.931, 17.943], [2.473, 3.347, 17.252], [8.108, 9.669, 22.888], [4.328, 9.665, 21.503], [0.194, 0.92, 21.788], [8.109, 2.668, 22.892], [5.612, 0.863, 19.718], [8.109, 6.169, 22.895], [2.857, 6.164, 22.898], [0.194, 7.919, 21.789], [4.002, 7.916, 23.32], [1.885, 9.837, 19.213], [4.007, 4.415, 23.322], [2.282, 8.24, 15.324], [5.443, 7.917, 21.792], [0.61, 7.914, 19.621], [4.331, 6.167, 21.509], [6.945, 9.932, 15.589], [1.56, 7.916, 23.265], [0.197, 4.42, 21.793], [0.296, 0.82, 19.657], [9.624, 0.766, 17.89], [9.253, 0.917, 23.314], [9.58, 9.67, 21.497], [3.349, 6.075, 17.306], [4.001, 0.911, 23.316], [1.611, 2.676, 21.309], [2.795, 1.029, 19.017], [0.66, 9.755, 17.533], [4.843, 8.051, 15.505], [4.709, 7.725, 17.571], [5.448, 4.419, 21.796], [7.946, 4.096, 18.89], [6.436, 2.664, 19.117], [0.686, 6.12, 17.608], [4.333, 2.669, 21.509], [1.607, 9.667, 21.306], [9.256, 4.417, 23.316], [5.442, 0.917, 21.79], [8.814, 10.551, 16.113], [9.627, 4.584, 17.949], [1.564, 4.419, 23.271], [7.558, 7.608, 15.275], [9.581, 6.169, 21.506], [1.088, 8.303, 12.804], [2.736, 4.39, 13.459], [0.664, 9.953, 14.923], [7.033, 10.246, 13.568], [9.821, 4.506, 14.634], [1.766, 6.253, 15.916], [7.076, 5.737, 15.759], [3.319, 6.063, 14.439], [3.137, 8.233, 18.77], [5.818, 4.422, 15.074], [0.161, 6.66, 12.269], [9.209, 8.907, 13.724], [10.404, 2.669, 17.816], [5.628, 4.476, 19.766], [5.68, 2.338, 13.776], [1.213, 4.344, 15.172], [4.774, 6.999, 11.593]]}, "notes_on_the_results": {"known_limit": "Where our DFT code holds a lanthanide's 4f shell in the core, it uses pslibrary's PAW files with an added f projector. That projector was set by agreement with VASP, so a repeat in VASP isn't wholly independent. "}, "run_times": ["melt and quench of 2 cells with the learned potential PET-MAD, 64 runs (161 atoms): 2,188 to 4,863 s each on 4 vCPUs (AMD EPYC, Intel Xeon).", "r²SCAN relaxation in our DFT code, 128 runs (161 atoms): 121 to 919 s each on 16 vCPUs (AMD EPYC, Intel Xeon).", "HSE06 single point in our DFT code, 4 runs (161 atoms): 596 to 662 s each on 16 vCPUs (AMD EPYC)."]}